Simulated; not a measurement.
{"formula": "Rb2CeBr6", "space_group": "P2_1/c", "property": "spin–orbit splittings at the band edges", "method": {"name": "r²SCAN with spin–orbit coupling", "program": "dft", "known_error": "In our tests on 11 semiconductors with no atom heavier than tellurium, r²SCAN's split-off energies were typically 5% under the measured ones (in Carrier and Wei, arXiv:cond-mat/0403409), while its gaps are usually too narrow, and its spin splittings have had only one test against measurement (Sakano et al., arXiv:1205.3005)."}, "notes": ["The bands, and so the gap, were made self-consistent with spin–orbit coupling, with no atom moved.", "The crystal has an inversion, which with time reversal keeps every level twofold, so no band's spins are split.", "Coordinates of k are in the reciprocal axes of the conventional cell.", "The remaining notes are on the crystal's structure and ground state.", "r²SCAN leaves the 4f electron of trivalent Ce at the Fermi level, which can make an insulator a metal. A partly filled 4f shell has several states in r²SCAN, and a calculation can end in one that is up to 0.1 eV per atom above the lowest.", "The gap of a halide in r²SCAN+rVV10 is typically 25 to 35% too narrow, by our tests."], "caution": "The crystal's structure or ground state is in some doubt; see the notes after the results.", "structure": {"cell": {"a": 7.612, "b": 7.716, "c": 13.246, "beta": 124.51}, "sites": [["Rb", "4e", 0.2645, 0.0449, 0.7515], ["Ce", "2a", 0, 0, 0], ["Br", "4e", 0.198, 0.0008, 0.2518], ["Br", "4e", 0.2353, 0.7088, 0.0242], ["Br", "4e", 0.3204, 0.2122, 0.0289]], "relaxed_in": "r²SCAN+rVV10", "starting_structure": "a calculated one from the Alexandria database"}, "values": {"r²SCAN_gap_without_the_coupling_eV": 1.54, "r²SCAN_gap_with_the_coupling_eV": 1.42, "valence_top_at": "Γ", "conduction_bottom_at": "zone-boundary point k = (0.5, 0.5, −0.5)", "valence_spin_splitting_meV": 0, "valence_spin_splitting_coefficient_α_eV_Å": 0, "conduction_spin_splitting_meV": 0, "conduction_spin_splitting_coefficient_α_eV_Å": 0}, "ground_state": {"method": "r²SCAN+rVV10", "program": "dft", "energy_above_hull_meV_per_atom": 0, "magnetic_order": "none"}, "notes_on_the_results": {"notes": ["Without the coupling, neither edge is a threefold level that lies clear of the other bands, so no split-off energy is given.", "The remaining notes are on the crystal's structure and ground state.", "Its Ce comes out tetravalent, with no moment, which is doubtful in a compound without N, O, F or Cl: in our tests Ce was trivalent in all 30 such compounds that had a gap and a measured structure, though most of their formulas ask for that. So the real crystal, if it exists, may have moments on Ce, and then a narrower gap or none, whatever the method's usual error."]}, "run_times": {"this_property": ["r²SCAN single point (18 atoms, 18 k-points): 17 s on 4 vCPUs (Intel Xeon).", "r²SCAN single point (18 atoms, 75 k-points): 8 s on 16 vCPUs (Intel Xeon).", "r²SCAN single point with band energies, 3 runs (18 atoms, 18 k-points): from 15 s (bands at 27 k-points) to 22 s (bands at 68 k-points) on 16 vCPUs (Intel Xeon), summing to 52 s.", "r²SCAN+SOC single point with band energies (18 atoms, 18 k-points, with a search for the band edges over many further k-points): 27 s on 16 vCPUs (Intel Xeon).", "Together these used 24 vCPU-minutes."]}}